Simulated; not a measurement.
{"formula": "TiTa2Nb", "space_group": "P4/mmm", "property": "electric field gradients and quadrupole couplings", "method": {"name": "r²SCAN", "program": "dft", "known_error": "In our tests on 74 crystals, none a known magnet or with a U, 83 quadrupole couplings lay typically 10% from the measured ones, but small ones can be far off, and in four salts with nearly degenerate d orbitals Fe's Mössbauer splittings were mostly 1.6 to 3 times too large."}, "notes": ["The gradients are for atoms at rest. Vzz is the tensor's principal value of largest size. A coupling is the size of eQVzz/h, for the isotope's tabulated quadrupole moment Q (Stone, IAEA, INDC(NDS)-0833, 2021).", "Spin–orbit coupling is left out, which can move the gradients at and beside Ta. In our tests it moved some heavy elements' by next to nothing, and Bi's in Bi₂Se₃ by over half.", "The remaining notes are on the crystal's structure and ground state.", "r²SCAN can give a metal moments that are too large, or that the real one lacks, and can choose the wrong order."], "caution": "Some of these results are doubtful; see the notes after them.", "structure": {"cell": {"a": 4.649, "c": 3.29}, "sites": [["Ti", "1a", 0, 0, 0], ["Ta", "2e", 0, 0.5, 0.5], ["Nb", "1c", 0.5, 0.5, 0]], "relaxed_in": "r²SCAN", "starting_structure": "a calculated one from the Alexandria database"}, "values": {"sites": {"Ti": {"Vzz_1e21_V_per_m2": 0.57, "asymmetry": 0.6, "isotope": "49Ti", "quadrupole_coupling_size_MHz": 3.43, "highest_NQR_line_MHz": 0.707}, "Ta": {"Vzz_1e21_V_per_m2": -9.27, "asymmetry": 0.61, "isotope": "181Ta", "quadrupole_coupling_size_MHz": 711, "highest_NQR_line_MHz": 146}, "Nb": {"Vzz_1e21_V_per_m2": -1.84, "asymmetry": 0.59, "Vzz_axis": "along c", "isotope": "93Nb", "quadrupole_coupling_size_MHz": 14.2, "highest_NQR_line_MHz": 2.3}}}, "ground_state": {"method": "r²SCAN", "program": "dft", "energy_above_hull_meV_per_atom": 58, "magnetic_order": "antiferromagnetic"}, "notes_on_the_results": {"notes": ["By Löwdin's projections, Nb's d orbitals hold 4.52 electrons, and dxy + dx²−y² − (dxz + dyz)/2 − dz² is −0.01, with z along the axis of Vzz. These counts move charge from anions to cations, so they compare only between sites with like neighbours, and to about 0.03 electron. A positive imbalance makes Vzz more positive, but uneven p orbitals, which aren't counted, often outweigh it.", "At Ti and Ta, a coarser mesh of k-points may change the gradient by up to a quarter, or by 0.04 × 10²¹ V/m² where it is small.", "The gradients are those of the magnetic state, whose order, uneven filling of the orbitals or slight distortion can give a site a gradient or an asymmetry that the structure's symmetry forbids. Where it makes a site's atoms differ, the largest is given. Vzz runs from −9.27 to −7.49 at Ta. An NQR line leaves out the hyperfine field of that order, which would split it.", "The remaining notes are on the crystal's structure and ground state.", "In its magnetic order, a distortion strains the crystal by up to 0.4%, which is averaged out in the structure that is given."]}, "run_times": {"this_property": ["r²SCAN single point with electric field gradients, 2 runs (8 atoms, spin-polarised): 48 s (1,408 k-points) and 82 s (2,808 k-points) on 16 vCPUs (AMD EPYC).", "r²SCAN single point (8 atoms, 1,536 k-points, spin-polarised): 91 s on 16 vCPUs (Intel Xeon).", "Together these used 59 vCPU-minutes."]}}